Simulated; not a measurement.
{"formula": "MgTi2Ta", "space_group": "P4/mmm", "property": "plasma frequency and Fermi velocity", "method": {"name": "r²SCAN", "program": "The DFT code and BoltzTraP2 26.3.1", "known_error": "In our tests on 28 metals, its plasma frequencies missed the measured ones by 13% in the median and were mostly too high, most of all in the magnets Fe and FeSn, at 1.7 and 2.6 times the measured."}, "notes": ["BoltzTraP2 interpolated the bands from 840 irreducible k-points. The sums over the Fermi surface are at 300 K, without spin–orbit coupling. The plasma frequency is Drude's, unscreened. All electrons are taken to have one mean free path λ, which isn't calculated. Correlations that make electrons heavier are left out.", "These are the figures of the magnetic order that is given, and can change much with that order."], "caution": "The crystal's structure or ground state is in some doubt; see the notes after the results.", "values": {"plasma_frequency_eV": 3.04, "rms_fermi_velocity_1e5_m_per_s": 2.52, "resistivity_times_mean_free_path_1e-16_ohm_m2": 14.5, "lowest_plasma_frequency_eV": 2.82, "highest_plasma_frequency_eV": 3.14, "resistivity_times_mean_free_path_along_best_axis_1e-16_ohm_m2": 13.8, "resistivity_times_mean_free_path_along_worst_axis_1e-16_ohm_m2": 16.0}, "structure": {"cell": {"a": 3.294, "c": 6.902}, "sites": [["Mg", "1a", 0, 0, 0], ["Ti", "2h", 0.5, 0.5, 0.2785], ["Ta", "1b", 0, 0, 0.5]], "relaxed_in": "r²SCAN", "starting_structure": "a calculated one from the Alexandria database"}, "ground_state": {"method": "r²SCAN", "program": "dft", "energy_above_hull_meV_per_atom": 116, "magnetic_order": "antiferromagnetic"}, "notes_on_the_results": {"notes": ["The plasma frequency is 3.14 eV in the ab plane and 2.82 along c, with a root mean square of 3.04. On their own k-mesh, these sums have 1.04 states per eV and atom at the Fermi level.", "The resistivity times λ is 13.8 × 10⁻¹⁶ Ω m² in the ab plane and 16.0 along c, with a harmonic mean of 14.5.", "The remaining notes are on the crystal's structure and ground state.", "Started from a learned potential's guess instead, DFT relaxes the crystal into another form, with space group P4/mmm and 18.71 Å³ per atom, which is 11 meV per atom lower, and which the energy above the hull doesn't count.", "DFT often gives a metal weak moments that the real one lacks, so this one's may not be real."]}, "run_times": {"this_property": ["r²SCAN single point with band energies, 7 runs (8 atoms, 1,372 k-points, spin-polarised): from 17 s (bands at 60 k-points) to 35 s (bands at 840 k-points) on 16 vCPUs, summing to 2.8 min.", "BoltzTraP2, band interpolation and Boltzmann transport, 4 runs (8 atoms, 16 bands): from 4 s (60 irreducible k-points) to 9 s (840 irreducible k-points) on 4 vCPUs (Intel Xeon), summing to 22 s.", "Together these used 46 vCPU-minutes."]}}